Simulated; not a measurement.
{"formula": "Ag2SnSbS4", "space_group": "Pmn2_1", "property": "orbital make-up of the electronic states", "method": {"name": "r²SCAN+rVV10, with Löwdin's projections of the states", "program": "our DFT code", "known_error": "In our tests on 61 crystals, our DFT code and VASP agreed within 0.05 eV on a centre and 1 point on a share nine times in ten, but another choice of orbitals often changes a share by 10 to 60% of itself, and typically moves a centre by 0.1 eV, or by 0.3 for an early metal's d and 0.7 for a metal's p."}, "notes": ["Our DFT code projects the states on free atoms' orbitals, made orthogonal by Löwdin's method, and our own script averages over energy, so counts and shares are approximate.", "A shell's centre is the mean energy of the middle 80% of its filled states, over all its element's atoms, and its marks are the means around their 10% and 90% points. Its count includes its share of the bonds, so a formally empty shell has one too.", "Energies are from the Fermi level, and states are counted down to −12 eV, or −17 for Sn 5s, Sn 5p, Sb 5s, Sb 5p and S 3p. A shell may have gaps between its marks, so its centre is a mean and needn't be a level. Weight in a distant band can pull a mark far out, and the centre too.", "Densities of states are of both spins, and are converged to about 5%, except beside narrow peaks and in dips. Those at the Fermi level are averaged over about 0.1 eV, so beside a steep edge they take in its tail.", "The rest of the states lies in shells that aren't named, such as most elements' outer s, or in no orbital, as between the atoms. Most metals' empty p shells aren't projected on, so their neighbours' counts and shares take in part of that weight.", "These states are calculated without spin–orbit coupling, which would split Sb 5p and Sn 5p."], "caution": "The crystal's structure or ground state is in some doubt; see the notes after the results.", "values": {"filled_shells": {"Ag 4d": {"electrons_per_atom": 9.8, "centre_eV": -3.48, "lower_mark_eV": -4.7, "upper_mark_eV": -1.9}, "Sn 5s": {"electrons_per_atom": 1.7, "centre_eV": -6.17, "lower_mark_eV": -11.3, "upper_mark_eV": -0.8}, "Sn 5p": {"electrons_per_atom": 1.8, "centre_eV": null, "lower_mark_eV": null, "upper_mark_eV": -1.3}, "Sb 5s": {"electrons_per_atom": 1.8, "centre_eV": -9.01, "lower_mark_eV": -14.5, "upper_mark_eV": -2.2}, "Sb 5p": {"electrons_per_atom": 2.4, "centre_eV": null, "lower_mark_eV": null, "upper_mark_eV": -1.2}, "S 3p": {"electrons_per_atom": 4.7, "centre_eV": -3.48, "lower_mark_eV": -6.4, "upper_mark_eV": -0.8}}, "states_at_the_fermi_level_per_eV_per_atom": 0.43, "mean_states_per_eV_per_atom_in_ranges_from_the_fermi_level": {"−1.5 to 0 eV": 0.52, "−0.3 to 0 eV": 0.48, "0 to 0.3 eV": 0.32, "0 to 1.5 eV": 0.17}, "shares_at_the_fermi_level_percent": {"S 3p": 58, "Ag 4d": 20, "Sn 5s": 6, "Sb 5p": 5, "Sn 5p": 4, "Sb 5s": 1, "the rest": 5}, "states_at_the_fermi_level_per_eV_per_atom_of_its_element": {"Ag 4d": 0.34, "Sn 5s": 0.22, "Sn 5p": 0.15, "Sb 5s": 0.04, "Sb 5p": 0.19, "S 3p": 0.49}}, "structure": {"cell": {"a": 10.796, "b": 5.54, "c": 5.574}, "sites": [["Ag", "4b", 0.2503, 0.2387, 0], ["Sn", "2a", 0, 0.259, 0.5183], ["Sb", "2a", 0, 0.742, 0.0093], ["S", "2a", 0, 0.2881, 0.0314], ["S", "2a", 0, 0.7591, 0.5586], ["S", "4b", 0.2507, 0.2517, 0.5168]], "relaxed_in": "r²SCAN+rVV10", "starting_structure": "a calculated one from the Alexandria database"}, "ground_state": {"method": "r²SCAN+rVV10", "program": "our DFT code", "energy_above_hull_meV_per_atom": 93, "magnetic_order": "none"}, "notes_on_the_results": {"notes": ["Part of Sn 5p lies far down, among the s bands, which pull its lower mark down to −13.9 eV, and can pull its centre too, which comes out at −5.90 eV, so neither is given as a value.", "Part of Sb 5p lies far down, among the s bands, which pull its lower mark down to −13.3 eV, and can pull its centre too, which comes out at −5.31 eV, so neither is given as a value.", "Within 1.5 eV of the Fermi level the density of states, per eV and atom and averaged over about 0.1 eV, is highest (0.61) at the lower end of that range. Within 1.5 eV of the Fermi level it is lowest (0.022) at +0.65 eV.", "The remaining notes are on the crystal's structure and ground state.", "The crystal's relaxation moved far from the starting structure.", "Started from a learned potential's guess instead, DFT relaxes the crystal into another form, with space group Pmn2_1 and 22.80 Å³ per atom, which is 4 meV per atom lower."]}, "run_times": {"this_property": ["Our DFT code, r²SCAN+rVV10 single point with density of states (16 atoms, 196 k-points, 864-point k-mesh for the density of states): 1.7 min on 16 vCPUs (AMD EPYC)."]}}